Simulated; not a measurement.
{"formula": "K3YF6", "space_group": "P2_1/c", "property": "the optical frequencies, with the atoms that move in each", "method": {"name": "lattice dynamics at Γ, starting from the crystal as relaxed in r²SCAN", "program": "our DFT code", "run_in": "r²SCAN", "as_run": ["Our DFT code calculated the vibrations at Γ by perturbation theory in r²SCAN, for the relaxed crystal."], "in_general": "The harmonic frequencies at the zone centre of the primitive cell are calculated in the ground state's own method and magnetic order, for a metal or an insulator. They leave out the longitudinal shift, anharmonicity and the rest of the zone, so they can't show that a crystal is stable. Against 15 or more crystals' measurements, r²SCAN's and HSE06's highest frequency was typically 2 or 3% off, more if soft. Our DFT code gives the force constants, or VASP the forces on displaced atoms, from which our own scripts take them. The scripts impose the crystal's symmetry and the acoustic sum rule, and find the modes."}, "notes": ["Our DFT code calculated the vibrations at Γ by perturbation theory in r²SCAN, for the relaxed crystal."], "structure": {"cell": {"a": 6.291, "b": 6.57, "c": 10.805, "beta": 124.17}, "sites": [["K", "2a", 0, 0, 0], ["K", "4e", 0.2224, 0.0556, 0.7426], ["Y", "2d", 0.5, 0, 0.5], ["F", "4e", 0.1706, 0.1786, 0.4496], ["F", "4e", 0.2507, 0.7328, 0.4225], ["F", "4e", 0.3965, 0.0643, 0.2751]], "relaxed_in": "r²SCAN", "starting_structure": "a calculated one from the Materials Project"}, "values": {"lowest_optical_vibration_at_Γ_in_cm⁻¹": 36, "highest_vibration_at_Γ_without_the_longitudinal_shift_in_cm⁻¹": 464}, "notes_on_the_results": {"notes": ["Optical vibrations at Γ in cm⁻¹, each with the element that has the largest share of its kinetic energy: 36 (53% F), 46 (58% F), 53 (61% F), 57 (78% F), 72 (83% F), 74 (35% Y), 79 (71% K), 82 (40% K), 92 (58% K), 98 (62% F), 100 (73% F), 102 (58% F), 106 (85% K), 108 (69% K), 112 (52% K), 112 (51% K), 119 (66% K), 129 (49% F), 132 (59% K), 132 (70% F), 139 (70% K), 146 (50% K), 147 (65% K), 149 (74% K), 156 (48% F), 157 (54% F), 159 (51% K), 163 (48% F), 164 (43% K), 176 (43% K), 176 (58% K), 181 (43% K), 192 (74% F), 193 (74% F), 197 (89% F), 206 (62% F), 211 (99% F), 219 (87% F), 219 (99% F), 220 (56% F), 224 (92% F), 227 (57% F), 232 (50% F), 241 (99% F), 244 (73% F), 364 (100% F), 372 (100% F), 374 (75% F), 375 (100% F), 378 (74% F), 383 (74% F), 397 (72% F), 399 (99% F), 402 (73% F), 414 (69% F), 462 (100% F), 464 (100% F). In a polar crystal these are the transverse frequencies.", "Each element's frequency in cm⁻¹, if one of its atoms moved in every primitive cell, all in step, with the other atoms held, as a root mean square over sites and directions: K 138, Y 235 and F 256. The root mean square of all the frequencies at Γ, with the three acoustic ones as zero, is 225 cm⁻¹."]}, "run_times": {"this_calculation": ["Our DFT code, r²SCAN DFPT Γ-point phonons with their ground state (20 atoms, 24 k-points): 25 s on 16 vCPUs (AMD EPYC)."]}}